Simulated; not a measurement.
{"formula": "Ba3CaPd2", "space_group": "C2/m", "property": "plasma frequency and Fermi velocity", "method": {"name": "r²SCAN+rVV10", "program": "The DFT code and BoltzTraP2 26.3.1", "known_error": "In our tests on 28 metals, its plasma frequencies missed the measured ones by 13% in the median and were mostly too high, most of all in the magnets Fe and FeSn, at 1.7 and 2.6 times the measured."}, "notes": ["BoltzTraP2 interpolated the bands from 2431 irreducible k-points. The sums over the Fermi surface are at 300 K, without spin–orbit coupling. The plasma frequency is Drude's, unscreened. All electrons are taken to have one mean free path λ, which isn't calculated. Correlations that make electrons heavier are left out."], "values": {"plasma_frequency_eV": 1.71, "rms_fermi_velocity_1e5_m_per_s": 3.26, "resistivity_times_mean_free_path_1e-16_ohm_m2": 58.2, "lowest_plasma_frequency_eV": 1.58, "highest_plasma_frequency_eV": 1.81, "resistivity_times_mean_free_path_along_best_axis_1e-16_ohm_m2": 55.3, "resistivity_times_mean_free_path_along_worst_axis_1e-16_ohm_m2": 64.2}, "structure": {"cell": {"a": 19.103, "b": 4.511, "c": 14.41, "beta": 127.34}, "sites": [["Ba", "4i", 0.0612, 0, 0.1968], ["Ba", "4i", 0.1794, 0, 0.5572], ["Ba", "4i", 0.3111, 0, 0.9453], ["Ca", "4i", 0.4429, 0, 0.3017], ["Pd", "4i", 0.1217, 0, 0.8606], ["Pd", "4i", 0.3746, 0, 0.622]], "relaxed_in": "r²SCAN+rVV10", "starting_structure": "a calculated one from the Alexandria database"}, "ground_state": {"method": "r²SCAN+rVV10", "program": "dft", "energy_above_hull_meV_per_atom": 46, "magnetic_order": "none"}, "notes_on_the_results": {"notes": ["The plasma frequency is 1.81 eV along b, 1.75 at 5° from a and 1.58 at 5° from the normal to the ab plane, with a root mean square of 1.71. On their own k-mesh, these sums have 0.43 states per eV and atom at the Fermi level.", "The resistivity times λ is 55.3 × 10⁻¹⁶ Ω m² along b, 55.9 at 10° from a and 64.2 at 10° from the normal to the ab plane, with a harmonic mean of 58.2."]}, "run_times": {"this_property": ["r²SCAN+rVV10 single point with band energies, 10 runs (12 atoms, 96 k-points): from 14 s (bands at 51 k-points) to 76 s (bands at 1,215 k-points) on 16 vCPUs (AMD EPYC), summing to 7.3 min.", "BoltzTraP2, band interpolation and Boltzmann transport, 5 runs (12 atoms, 8 bands): from 3 s (51 irreducible k-points) to 27 s (2,431 irreducible k-points) on 4 vCPUs (AMD EPYC), summing to 40 s.", "Together these used 2.0 vCPU-hours."]}}